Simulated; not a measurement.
{"step": "cyclo[CCCHCHCH]* → CHCHCHCC*", "face": "Ni₂Al₃(10-11)", "about": "Part of a network of reactions for the thermal atomic layer deposition of Ni2Al3 on itself. The slab was cut from the crystal at rev-vdW-DF2's lattice (a = 4.023, c = 4.895 Å), and is 8.5 Å thick, with its lowest 56% of atoms held and Al outermost. In rev-vdW-DF2 it had the lowest surface energy of 27 endings of 9 low-index faces that aren't polar, each in its smallest cell, at chemical potentials midway between those of the film's equilibria with its two neighbouring solids. In rev-vdW-DF2's tests of this slab with Cl, CO and an adatom, a finer k-mesh than the energies' moved an energy of adsorption by up to 0.01 eV (0.9%), a wider cell (where the site was the same) by 0.01 eV (0.9%), and more held layers by 0.04 eV (2.9%), where the percentages are of those energies' mean size.", "method": "Plane-wave PAW DFT in our DFT code. rev-vdW-DF2 made the structures and vibrations, from starts that learned potentials proposed, and r²SCAN+rVV10, optB88-vdW and RPBE are single points on those structures. optB88-vdW is close kin to rev-vdW-DF2, so their agreement shows little, and RPBE has no dispersion, so it binds large fragments too weakly. A star marks what is adsorbed. Each fragment is alone in its cell on a clean face, where a film that grows is crowded and rough. Energies are electronic, with no zero-point energy unless they say so. The slab is Al60Ni30, with its lowest 50 atoms held, in a cell of 1.21 nm² by 25 Å, with a dipole correction. Its k-mesh is 2×2 shifted for structures and 3×3 for energies, which are extrapolated from a Gaussian smearing of 0.2 eV. Each energy had a search for lower electronic states. rev-vdW-DF2's also tested for a magnet, and the other methods have spin only where it found one. Wavenumbers are with the slab held still, so by the reduced mass the stretch of a bond to one of its atoms is too low, by up to about half where that atom is much the lighter. Reactants and products are each at their lowest found, and apart, from runs that aren't among those timed here. Atoms count as bonded within 1.22 times the sum of their covalent radii plus 0.1 Å, and hollows of different stacking aren't told apart.", "search": "The learned potential PET-MAD began 18 scans and 40 guesses with the bonds half made, and refined the lowest, which it also tried at 24 other places. Another learned potential climbed from 32 copies of the lowest tops. DFT tried 2 of the lowest paths, and a lower one may exist. Moves between sites and conformers are taken to be faster than the step. One calculator jumped between all these structures, which is the likely cause of any warning on its trajectory's energy.", "known_errors": ["Against 15 barriers of small molecules on Ru, Rh, Ir and NiAl, derived from measurements (three are those of functionals that match molecular beams, one of them RPBE), the mean absolute error was 0.41 eV (46% of the mean size) in rev-vdW-DF2, 0.50 (55%) in r²SCAN+rVV10, 0.35 (39%) in optB88-vdW and 0.16 (18%) in RPBE. On average rev-vdW-DF2 put the 7 from the gas 0.56 eV (77%) too low, the 5 splittings on the surface 0.29 eV (31%) too low and the 3 recombinations 0.28 eV (22%) too high. In rev-vdW-DF2, 29 differences between them of over 0.2 eV (0.87 on average) were 58% off, and 86% had the right sign. So rev-vdW-DF2 missed our pass mark (0.2 eV and 25%, with differences under 50% off and 85% right in sign). RPBE met it. Trends between faces are barely tested. No measured case had a halogen, a precursor or a large ligand, or was on Mo or a silicide.", "A random 162 steps were searched again on PET-MAD alone, about three times as hard and from another seed. In rev-vdW-DF2 its top was over 0.1 eV lower (about 14% of a typical barrier) in 24, and that much higher in 11. Only 10 of the lower ones were converged saddles that lead to the products, and those were at most 0.5 eV lower.", "As a test of the program alone, VASP made r²SCAN+rVV10 single points on the same structures for 1099 steps of smaller fragments without spin. Its barriers differed from our DFT code's by a mean 0.004 eV (0.6% of their mean size), and by at most 0.03."], "outcome": "The top is a saddle that was converged on DFT's forces, with a negative curvature along its mode. DFT relaxations from its two sides gave the structures before and after it. Those could stop at 0.05 eV/Å, so either may be a shelf and no true minimum.", "top_above_the_reactants_eV": {"rev-vdW-DF2": 2.04, "r²SCAN+rVV10": 2.16, "optB88-vdW": 1.98, "RPBE": 2.1, "range": "0.18 eV, 9% of their mean size (0.18 eV without RPBE)"}, "reaction_energy_eV": {"rev-vdW-DF2": 0.57, "r²SCAN+rVV10": 0.56, "optB88-vdW": 0.51, "RPBE": 0.62, "range": "0.11 eV, 19% of their mean size (0.06 eV without RPBE)", "signs": "agree"}, "rates": {"about": "By transition-state theory, at kT/h over the highest in free energy of the top and the two sides, with no tunnelling, diffusion or count of equivalent paths. Where two fragments meet, a constant is per site, and is to be multiplied by both coverages. The adsorbate's atoms vibrate harmonically on a rigid slab, with imaginary modes and those under 50 cm⁻¹ raised to that, which understates the entropy of what is loosely bound.", "°C": [200, 300, 400], "forward": {"rev-vdW-DF2_zero_point_change_to_the_top_eV": -0.11, "rev-vdW-DF2_prefactor_over_the_top_at_300_°C_per_s": "7.1e+12", "log10_rate_constant_per_s": {"rev-vdW-DF2": [-7.7, -4.1, -1.5], "r²SCAN+rVV10": [-9.0, -5.1, -2.4], "optB88-vdW": [-7.1, -3.5, -1.0], "RPBE": [-8.4, -4.6, -1.9], "range": [1.9, 1.6, 1.4], "range_without_RPBE": [1.9, 1.6, 1.4]}}, "backward": {"rev-vdW-DF2_zero_point_change_to_the_top_eV": -0.05, "rev-vdW-DF2_prefactor_over_the_top_at_300_°C_per_s": "1.4e+13", "log10_rate_constant_per_s": {"rev-vdW-DF2": [-2.1, 0.6, 2.6], "r²SCAN+rVV10": [-3.5, -0.5, 1.6], "optB88-vdW": [-2.1, 0.7, 2.6], "RPBE": [-2.1, 0.6, 2.5], "range": [1.4, 1.2, 1.0], "range_without_RPBE": [1.4, 1.2, 1.0]}}}, "in_rev-vdW-DF2": {"apart": {"cyclo[CCCHCHCH]*": "C to 2 Al (×2); C to 1 Al", "CHCHCHCC*": "C to 3 Al; C to 2 Al (×2); C to 1 Al"}, "along_the_path": {"before": {"eV_against_the_top_on_the_structures_mesh": -1.99, "parting_C1–C7_Å": 1.44, "bonded": "C to 2 Al (×2); C to 1 Al (×2)"}, "top": {"eV_against_the_top_on_the_structures_mesh": 0.0, "parting_C1–C7_Å": 2.36, "bonded": "C to 3 Al; C to 2 Al; C to 1 Al (×2)"}, "after": {"eV_against_the_top_on_the_structures_mesh": -0.63, "parting_C1–C7_Å": 3.03, "bonded": "C to 4 Al; C to 2 Al (×2); C to 1 Al"}}, "at_the_top": {"bonds_to_the_slab_Å": {"C1–Al(s)": [1.94, 2.16, 2.43], "C2–Al(s)": [2.02, 2.35], "C3–Al(s)": [2.24], "C7–Al(s)": [2.03]}, "own_bonds_Å": {"C1–C2": 1.35, "C2–C3": 1.43, "C3–H4": 1.09, "C3–C5": 1.45, "C5–H6": 1.1, "C5–C7": 1.36, "C7–H8": 1.1}, "bader_charge_e": -2.76, "bader_charges_e": {"C1": -1.13, "C2": -0.73, "C3": -0.33, "H4": 0.03, "C5": -0.03, "H6": 0.03, "C7": -0.63, "H8": 0.02}, "work_function_eV": {"clean": 3.87, "with_it": 3.94}, "largest_move_of_a_slab_atom_Å": 0.25, "wavenumbers_cm-1": "347i 145 177 236 251 308 344 446 471 619 638 714 798 861 970 1029 1068 1218 1282 1432 1457 3001 3029 3075", "structure_Å": "C1 0.00 0.00 1.15; C2 1.29 0.09 1.54; C3 1.97 -0.95 2.23; H4 2.95 -0.79 2.70; C5 1.06 -1.98 2.71; H6 1.41 -2.62 3.53; C7 -0.17 -2.13 2.16; H8 -0.92 -2.78 2.65; Al(s) -1.28 0.85 -0.03; Al(s) 1.62 1.46 0.09; Al(s) -0.47 -1.86 0.16; Al(s) 2.49 -1.32 0.08"}}, "run_times": ["a search for a fragment's poses with the learned potential PET-MAD (98 atoms): 945 s on 16 vCPUs (Intel Xeon).", "a search for a step's saddles with the learned potential PET-MAD (98 atoms): 592 s on 16 vCPUs (AMD EPYC).", "rev-vdW-DF2 search for a saddle and its ends in our DFT code, with the learned potential PET-MAD choosing the steps, 2 runs (98 atoms): 447 to 841 s each on 16 vCPUs (AMD EPYC, Intel Xeon).", "rev-vdW-DF2 relaxation of a slab in our DFT code (90 atoms): 31 s on 16 vCPUs (AMD EPYC).", "rev-vdW-DF2 single point on a slab in our DFT code, with a search for lower electronic states, 3 runs (90 to 98 atoms): 43 to 650 s each on 16 vCPUs (AMD EPYC, Intel Xeon).", "r²SCAN+rVV10 single point on a slab in our DFT code, with a search for lower electronic states, 2 runs (90 to 98 atoms): 135 to 285 s each on 16 vCPUs (AMD EPYC, Intel Xeon).", "optB88-vdW single point on a slab in our DFT code, with a search for lower electronic states, 2 runs (90 to 98 atoms): 32 to 65 s each on 16 vCPUs (AMD EPYC).", "RPBE single point on a slab in our DFT code, with a search for lower electronic states, 2 runs (90 to 98 atoms): 42 to 47 s each on 16 vCPUs (AMD EPYC, Intel Xeon).", "searches for saddles and their ends with a learned potential, and not DFT (98 atoms): 23 s on one shared H100.", "rev-vdW-DF2 force constants of an adsorbate by finite differences in our DFT code, 2 runs (98 atoms): 377 to 793 s each on 16 vCPUs (AMD EPYC, Intel Xeon)."]}